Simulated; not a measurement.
{"formula": "CdSbO2I", "space_group": "P2_1/m", "property": "Bader charges", "method": {"name": "r²SCAN, with Bader's analysis of the density", "program": "our DFT code", "known_error": "In our tests on over 100 crystals, our DFT code's and VASP's mean charges of an element differed by 0.01 e in the median, and by about 0.3 e at most, in perchlorates, where our DFT code's match a calculation with all the electrons."}, "notes": ["Sites are numbered by element in the order of the structure's list, and are given only where an element's atoms differ by 0.05 e or more.", "A Bader charge is not an oxidation state: in a salt it's usually smaller, and in an alloy it also counts how the atoms share the space.", "Our own script averages the atoms' charges, and gives any maximum of the density on a bond between two like atoms of a non-metal or metalloid to those atoms.", "The values leave out spin–orbit coupling.", "The remaining notes are on the crystal's structure and ground state.", "The gap of an oxide of Zn, Cd, In or tetravalent Sn in r²SCAN is often half the real one."], "structure": {"cell": {"a": 6.965, "b": 4.032, "c": 7.73, "beta": 104.08}, "sites": [["Cd", "2e", 0.1733, 0.25, 0.4324], ["Sb", "2e", 0.1432, 0.25, 0.9017], ["O", "2e", 0.9706, 0.25, 0.0883], ["O", "2e", 0.9746, 0.25, 0.6506], ["I", "2e", 0.5451, 0.25, 0.2969]], "relaxed_in": "r²SCAN", "starting_structure": "a calculated one, made by putting other elements into a structure from the Materials Project or the Crystallography Open Database and relaxing it with the learned potential PET-OMat"}, "values": {"mean_charges_e": {"Cd": 1.2, "Sb": 1.89, "O": -1.28, "I": -0.53}, "charges_of_unlike_sites_e": {"O1": -1.31, "O2": -1.25}, "mean_basin_volumes_Å3": {"Cd": 16.6, "Sb": 19.9, "O": 14.0, "I": 40.9}}, "ground_state": {"method": "r²SCAN", "program": "our DFT code", "energy_above_hull_meV_per_atom": 15, "magnetic_order": "none"}, "run_times": {"this_property": ["Our DFT code, r²SCAN single point with Bader charges (10 atoms, 180 k-points): 20 s on 4 vCPUs (Intel Xeon)."]}}